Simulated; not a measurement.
{"formula": "AlCl3", "space_group": "C2/m", "property": "the cohesive energy", "method": {"name": "diffusion Monte Carlo on cohesion, starting from the crystal as relaxed in r²SCAN+rVV10", "program": "QMCPACK 4.4.0; Quantum ESPRESSO 7.5", "as_run": ["QMCPACK calculated the energy by diffusion Monte Carlo, with the nodes of LDA's orbitals, for the structure that r²SCAN+rVV10 relaxed, and moved no atom."], "by_quantity": ["cohesive energy: diffusion Monte Carlo"], "in_general": "Fixed-node diffusion Monte Carlo on LDA's orbitals with ccECP pseudopotentials, extrapolated from two supercells and two time steps, without vibrations or spin–orbit coupling. In our tests this set-up missed twelve simple crystals' measurements without zero-point energy (Goldzak et al., 2022) by 0.05 eV per atom on average and 0.12 at most. r²SCAN's average was 0.06. This set-up missed some compounds of Ti or later groups' metals by up to 0.8. Quantum ESPRESSO gives the crystal's orbitals and size corrections, and QMCPACK its energy. The free atoms are QMCPACK's on PySCF's orbitals, or PySCF's alone for H, Li, Be, Na and Mg. Our own scripts extrapolate the energies.", "caveats": ["The error is that of the walks' statistics and of the extrapolation from two supercells to an endless crystal, with an allowance for the fixed nodes and the pseudopotentials. That allowance, 0.06 eV per atom, mostly cancels between two forms of one formula. But a run scatters by about 0.02, or about its statistical error where that is larger, and such scatter doesn't cancel."]}, "notes": ["QMCPACK calculated the energy by diffusion Monte Carlo, with the nodes of LDA's orbitals, for the structure that r²SCAN+rVV10 relaxed, and moved no atom.", "The error is that of the walks' statistics and of the extrapolation from two supercells to an endless crystal, with an allowance for the fixed nodes and the pseudopotentials. That allowance, 0.06 eV per atom, mostly cancels between two forms of one formula. But a run scatters by about 0.02, or about its statistical error where that is larger, and such scatter doesn't cancel. The statistical error is a chosen aim, which longer walks would lower."], "values": {"cohesive_energy_by_diffusion_Monte_Carlo_in_eV_per_atom": 3.72, "correction_by_diffusion_Monte_Carlo_to_the_cohesive_energy_in_eV_per_atom": -0.06}, "structure": {"cell": {"a": 5.924, "b": 10.254, "c": 6.12, "beta": 108.36}, "sites": [["Al", "4g", 0, 0.1665, 0], ["Cl", "4i", 0.2165, 0, 0.2294], ["Cl", "8j", 0.2478, 0.1783, 0.7727]], "relaxed_in": "r²SCAN+rVV10", "starting_structure": "a measured one from the Crystallography Open Database"}, "notes_on_the_results": {"notes": ["Cohesive energy by diffusion Monte Carlo: 3.72 ± 0.08 eV per atom, from free atoms with the same pseudopotentials, without zero-point motion.", "r²SCAN+rVV10 itself gives 3.78 eV per atom, so the correction by diffusion Monte Carlo is −0.06 ± 0.08.", "The walks were in supercells of 8 and 40 atoms at a time step of 0.025 Ha⁻¹, and in the smaller at 0.05 too. Their cohesive energies were first corrected in LDA, by +0.059 and −0.012 eV per atom for their k-points, and by −0.719 and −0.144 for their size, after Kwee, Zhang and Krakauer (2008). The extrapolation to an endless crystal then changes the larger's by +0.031, and that to no time step by +0.015. The walks' statistics alone give an error of 0.018."], "on_the_method": {"uncertainty_of_the_calculation": {"cohesive energy": "0.08 eV per atom"}}}, "run_times": {"this_calculation": ["Quantum ESPRESSO, LDA ground states without and with the KZK finite-size correction (8 atoms, 4×4×4 k-mesh, 150 Ry cutoff): 45 s on 16 vCPUs (Intel Xeon)."]}}